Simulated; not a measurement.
{"formula": "TiF3", "space_group": "Pm-3m", "property": "relaxed structure and ground state", "method": {"name": "LDA", "program": "dft", "in_general": "The crystal is relaxed with density functional theory in a plane-wave PAW code, using LDA, the local density approximation, with spin. DFT starts from a learned potential's guess (PET-MAD or PET-OMat) where that lies near the starting structure, and from the starting structure too where the guess goes far. A few collinear magnetic orders are tried wherever a moment survives, and the relaxation keeps the starting symmetry unless such an order lowers it. All this is at 0 K, for perfectly ordered crystals, without zero-point energy, spin–orbit coupling, a Hubbard U or long-range dispersion forces.", "caveats": ["The ground state's runs didn't search the filling of the open d or f shell, so a state of lower energy, perhaps with a gap, may have been missed.", "Its PAW files were made for PBE, and in tests two programs' LDA formation energies typically differed by 0.01 eV per atom, and by 0.02 in oxides."]}, "values": {"volume_Å3_per_atom": 14.22, "density_g_per_cm3": 3.06, "formation_energy_eV_per_atom": -3.545, "band_gap_eV": 0.0, "magnetic_order": "antiferromagnetic", "net_spin_moment_μB_per_formula_unit": 0.0, "largest_atomic_spin_moment_μB": 0.5}, "structure": {"cell": {"a": 3.846}, "sites": [["Ti", "1a", 0, 0, 0], ["F", "3d", 0.5, 0, 0]], "relaxed_in": "LDA", "starting_structure": "a measured one from the Crystallography Open Database", "before_relaxation": {"space_group": "R-3c", "cell": {"a": 5.434, "c": 13.642}, "sites": [["Ti", "6b", 0, 0, 0], ["F", "18e", 0.4397, 0, 0.25]]}}, "measured": ["The calculation began from the structure of COD 1540115 (Hoppe and Becker, Zeitschrift für anorganische und allgemeine Chemie 568, 126, 1989)."], "notes_on_the_results": {"notes": ["Relaxed TiF₃: space group Pm-3m, 4 atoms in the primitive cell, 14.22 Å³ per atom, 3.06 g/cm³", "The crystal began in space group R-3c with 8 atoms in the primitive cell, and ended within 0.03 Å of this higher symmetry.", "Neighbours: Ti has 6 F at 1.92 Å [TiF₆ octahedron]. F has 2 Ti at 1.92 Å (180° apart). The shortest Ti–Ti distance is 3.85 Å.", "DFT ends in this structure both from the starting structure and from a learned potential's guess.", "Formation energy: −3.545 eV per atom, from ω-Ti (space group P6/mmm; LDA puts this form 24 meV per atom lower than hcp Ti) and F₂ molecules.", "Magnetism: undecided, since the lowest states are too close to rank with confidence. One has a net moment of 1.0 μB per formula unit, and the results here are for another, which is antiferromagnetic, with no net moment. Spins are opposed in half of the Ti–Ti pairs at 3.85 Å and in half at 5.44 Å. The spins form (111) layers 2.2 Å apart, two up and two down. The pairs that F bridges at over 140° are Ti–F–Ti at 3.85 Å (180°), half opposed. The moments within atomic spheres, whose radii are about 0.4 of each atom's shortest bond and so grow with it, are Ti ±0.50 μB.", "This is the lowest state found from ten collinear starts. On the structure relaxed from parallel spins, rougher runs with fewer k-points give the states these energies in meV per Ti, by the share of Ti–Ti pairs that are opposed: this order (half at 3.85 Å and half at 5.45 Å), −1.7; parallel (0.7 μB on Ti), 0; 1/3 at 3.85 Å and 2/3 at 5.45 Å, +8.4; no moments, +16.2. With each relaxed and with the full k-points, this state lies 1.5 meV per Ti below parallel spins. The list leaves out further states, from +17.0 up.", "The Ti ions lie on a symmetry axis with their d level partly filled. Uniform strains that split it led to no clearly lower state, but only parallel spins, which gained nothing by it, were started from a Jahn–Teller distortion that alternates from ion to ion. So LDA could have missed a gap that needs such a distortion, or an order of the orbitals or charges.", "Band gap (LDA): none, so it is a metal. The density of states at the Fermi level, averaged over about 0.1 eV, is 0.42 per eV per atom."]}, "run_times": {"this_calculation": ["LDA single point, 16 runs: from 3 s (8 atoms, 196 k-points, light settings) to 10 s (16 atoms, 98 k-points, spin-polarised, light settings) on 4 vCPUs (AMD EPYC), summing to 88 s.", "LDA single point (32 atoms, 64 k-points, spin-polarised, light settings): 5 s on 16 vCPUs (AMD EPYC).", "LDA relaxation, 10 runs (spin-polarised): from 7 s (16 atoms, 512 k-points, 2 steps) to 41 s (16 atoms, 196 k-points, 7 steps) on 16 vCPUs, summing to 2.3 min.", "LDA relaxation, 2 runs (8 atoms, 6 steps): 6 s (5×5×5 k-mesh, spin-polarised) and 6 s (7×7×7 k-mesh) on 4 vCPUs (AMD EPYC).", "LDA single point, 2 runs (8 atoms, spin-polarised, light settings): 7 s (196 k-points) and 9 s (5×5×5 k-mesh) on 4 vCPUs (AMD EPYC).", "LDA single point (8 atoms, 196 k-points, spin-polarised, light settings): 6 s on 16 vCPUs (AMD EPYC).", "LDA single point with band energies (16 atoms, 512 k-points, bands at 98 k-points, spin-polarised): 11 s on 16 vCPUs (AMD EPYC).", "Together these used 50 vCPU-minutes."]}}